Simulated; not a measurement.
{"formula": "Ba2SmInSe5", "space_group": "Cmc2_1", "property": "spontaneous polarisation and its reversal", "method": {"name": "r²SCAN+rVV10, by the Berry phase along a path from a relaxed non-polar structure, at 0 K", "program": "Our DFT code, with our own scripts for that structure, the path, the branch and the barrier", "known_error": "In our tests on 22 ferroelectric phases, the polarisation at 0 K was typically 28% from the one measured at finite temperature and usually too high, by half or more in all five with barriers under 5 meV per atom. At worst it was 6.6 times the measured one in SrBi₂Ta₂O₉ and 3.5 times in Sn₂P₂S₆, or 1.9 and 2.3 times other published values, which we took up only after seeing those misses. No measurement tests the barrier or the field."}, "notes": ["The polarisation is the change from the reference, a non-polar structure halfway to the reversed crystal, on the one branch that the Berry phase follows over 6 points of a path from there to the crystal, which are interpolated and not relaxed. It is the charge that this route carries, and one that moves other atoms, or turns whole molecules, can give another size or the opposite sign.", "The reference was relaxed with its symmetry held, and is given with its own axes, origin and order of sites.", "The reference is the top of the path. Another route could be easier.", "The ideal field comes from the path's steepest slope of the energy against the polarisation, with the whole crystal turning over at once. Real crystals switch at far lower fields, by moving the walls between domains, if they don't break down first.", "The search went on to far references, which take a large shear, or a shift of over 1.2 Å for some atom or 0.56 Å as a root mean square.", "References were sought only in the crystal's primitive cell. An antipolar order that needs a larger cell wasn't tried, and could lie far lower, even below the crystal.", "The tests that give the known error had no compound of Sm.", "The remaining notes are on the crystal's structure and ground state.", "Sm is calculated as trivalent, with its 4f electrons held in the core, so their moment and levels are left out. Its PAW file is pslibrary's, regenerated with an added f projector that was set by agreement with VASP.", "Sm's empty 4f level may really lie below the conduction band, and narrow the gap.", "The gap in r²SCAN+rVV10 is typically 20 to 30% too narrow, by our tests."], "values": {"spontaneous_polarisation_μC_per_cm2": 27.2, "switching_barrier_upper_bound_meV_per_atom": 148, "polar_well_depth_upper_bound_meV_per_atom": 148, "ideal_switching_field_upper_bound_MV_per_cm": 68.4, "its_components_along_the_axes_μC_per_cm2": {"c": 27.2}, "quanta_between_branches_μC_per_cm2": {"c": 39.4}, "shifts_along_the_polarisation_Å": {"Ba1": 0.37, "Ba2": 0.17, "Sm": 0.02, "In": 1.09, "Se1": -0.42, "Se2": 0.07, "Se3": 0.06, "Se4": 0.24, "Se5": 0.04}, "reference_band_gap_eV": 0.18, "reference_energy_above_the_crystal_meV_per_atom": 148, "reference_structure": {"space_group": "Cmcm", "cell": {"a": 4.467, "b": 19.64, "c": 12.442}, "sites": [["Ba", "8f", 0, 0.3942, 0.0589], ["Sm", "4c", 0, 0.7263, 0.25], ["In", "4c", 0, 0.0884, 0.25], ["Se", "4a", 0, 0, 0], ["Se", "4c", 0, 0.5265, 0.25], ["Se", "4c", 0, 0.8619, 0.25], ["Se", "8f", 0, 0.1937, 0.1021]]}}, "structure": {"cell": {"a": 4.302, "b": 18.905, "c": 13.325}, "sites": [["Ba", "4a", 0, 0.1164, 0], ["Ba", "4a", 0, 0.1312, 0.3675], ["Sm", "4a", 0, 0.211, 0.6646], ["In", "4a", 0, 0.4486, 0.2449], ["Se", "4a", 0, 0.0481, 0.6322], ["Se", "4a", 0, 0.2909, 0.021], ["Se", "4a", 0, 0.3143, 0.3158], ["Se", "4a", 0, 0.3588, 0.6813], ["Se", "4a", 0, 0.4948, 0.9166]], "relaxed_in": "r²SCAN+rVV10", "starting_structure": "a measured one from the Crystallography Open Database"}, "ground_state": {"method": "r²SCAN+rVV10", "program": "our DFT code", "energy_above_hull_meV_per_atom": 0, "magnetic_order_without_4f_moments": "none"}, "notes_on_the_results": {"notes": ["The shifts of the crystal's sites run from the reference to the crystal, and are measured from the mean of the Se atoms. The largest shift in any direction is 1.29 Å, of In.", "The path has a gap at every point that was calculated.", "A far one, in space group C2/c, lies 219 meV per atom above the crystal. It gives no polarisation, since it has no gap, or one under 0.15 eV, in r²SCAN+rVV10 (whose gaps are usually too narrow)."]}, "run_times": {"this_property": ["Our DFT code, r²SCAN+rVV10 relaxation, 4 runs (18 atoms): from 14 s (40 k-points, 2 steps) to 33 s (81 k-points, 6 steps) on 16 vCPUs, summing to 95 s.", "Our DFT code, r²SCAN+rVV10 single point, 2 runs (18 atoms): 19 s (80 k-points) and 40 s (192 k-points) on 16 vCPUs (Intel Xeon).", "Our DFT code, r²SCAN+rVV10 single point with band energies, 2 runs (18 atoms, 80 k-points): 17 s (bands at 4 k-points) and 45 s (bands at 69 k-points) on 16 vCPUs (Intel Xeon).", "Our DFT code, r²SCAN+rVV10 single point with Berry-phase polarisation, 6 runs (18 atoms, 72 k-points): 14 to 23 s each on 16 vCPUs, summing to 1.8 min.", "Together these used 86 vCPU-minutes."]}}